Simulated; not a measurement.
{"material": "amorphous Ge₁₉Sb₁₇Se₆₄", "nominal_atomic_percent": {"Ge": 19.0, "Sb": 17.0, "Se": 64.0}, "how_its_cells_were_made": "A learned potential (a NEP) cooled 6 melts of about 100 atoms (starting temperature 1200 K) at 0.7 K/ps, under 0.3 GPa, and another, PET-MAD, annealed them. VASP, in r²SCAN+rVV10 without spin, then relaxed each glass's atoms and volume at 0 K. The melts were cooled under a load, which was chosen to bring six trial glasses near their measured densities. So fast a quench leaves more disorder than a real glass has, and the composition may really crystallise or unmix.", "cell": "Number 4 of 6. One cell's values scatter about the glass's.", "atoms_in_the_cell": {"Ge": 19, "Sb": 18, "Se": 65}, "structure": {"method": "A learned potential's quench, last relaxed in r²SCAN+rVV10 by our DFT code.", "cubic_cell_side_angstrom": 14.682, "positions_angstrom": {"Ge": [[14.1, 9.63, 0.51], [8.14, 8.36, 12.19], [10.99, 10.29, 9.54], [13.39, 1.9, 9.61], [6.76, 7.24, 6.8], [9.62, 3.01, 1.86], [0.0, 12.59, 2.51], [8.95, 9.4, 6.65], [6.46, 9.37, 1.49], [2.51, 5.48, 13.0], [7.54, 12.06, 2.57], [12.35, 14.17, 4.64], [0.38, 5.14, 10.72], [3.63, 2.89, 0.34], [10.23, 11.98, 4.83], [3.31, 0.17, 2.35], [6.4, 2.6, 8.54], [14.14, 8.37, 9.16], [9.29, 5.32, 13.58]], "Sb": [[13.73, 13.35, 10.7], [0.98, 8.72, 5.39], [7.72, 14.25, 10.68], [3.95, 5.48, 6.85], [14.57, 5.41, 3.5], [10.1, 2.32, 5.65], [4.25, 13.95, 8.9], [12.03, 7.7, 13.35], [9.57, 2.75, 10.04], [2.46, 10.39, 9.19], [3.04, 11.93, 5.78], [4.24, 1.66, 5.82], [9.54, 13.14, 14.17], [1.5, 12.82, 14.14], [5.41, 5.94, 0.5], [12.44, 3.11, 0.12], [6.04, 11.14, 12.44], [12.54, 5.76, 6.49]], "Se": [[13.15, 6.45, 10.21], [3.49, 9.41, 5.31], [8.87, 0.54, 12.77], [8.7, 10.2, 1.67], [14.5, 4.21, 5.83], [4.97, 14.55, 3.95], [10.58, 9.65, 4.92], [8.21, 4.04, 8.17], [8.02, 3.86, 0.29], [0.36, 9.88, 10.73], [12.23, 10.27, 13.91], [8.97, 7.28, 7.69], [2.44, 6.34, 10.76], [5.68, 9.04, 13.98], [0.75, 3.12, 9.5], [2.41, 12.57, 1.99], [1.45, 10.27, 14.09], [0.3, 4.62, 13.06], [4.7, 3.99, 2.12], [10.42, 8.39, 10.8], [5.06, 7.18, 8.45], [7.96, 5.8, 11.73], [13.94, 14.61, 8.42], [6.35, 9.46, 10.58], [11.33, 12.38, 10.68], [13.87, 13.55, 0.49], [6.01, 7.34, 2.61], [9.15, 11.15, 8.24], [6.8, 9.33, 5.67], [1.27, 2.68, 0.72], [1.64, 1.79, 2.88], [12.37, 1.78, 4.44], [1.06, 7.4, 7.72], [6.47, 1.9, 10.8], [2.53, 0.19, 7.13], [12.94, 7.24, 4.35], [5.36, 11.16, 2.6], [11.75, 3.26, 8.59], [4.96, 11.86, 7.56], [4.27, 0.59, 0.24], [9.39, 0.4, 8.91], [2.9, 6.79, 0.19], [11.45, 4.51, 2.08], [7.58, 13.85, 1.03], [12.77, 0.96, 11.7], [14.12, 10.34, 2.79], [14.01, 7.32, 0.59], [0.02, 13.67, 4.58], [7.96, 12.62, 4.85], [10.83, 1.21, 0.82], [11.29, 4.29, 12.75], [9.86, 7.3, 0.1], [2.71, 12.64, 10.55], [6.49, 0.88, 6.88], [11.25, 12.92, 2.9], [6.16, 5.32, 5.51], [0.99, 11.47, 7.35], [8.34, 2.29, 3.68], [10.43, 4.82, 5.22], [2.01, 6.85, 3.88], [11.34, 13.19, 6.54], [4.18, 3.39, 8.47], [4.11, 3.71, 12.87], [12.5, 9.48, 7.86], [8.62, 11.39, 12.48]]}}, "density": {"method": "The volume that VASP's r²SCAN+rVV10 gave after the learned potential's quench.", "known_error": "It was about 4% under the measured density in 32 chalcogenide glasses and films.", "g_per_cm3": 4.57}, "thermal_conductivity": {"method": "Calculated by the harmonic theory of Allen and Feldman, in r²SCAN+rVV10 without spin, by our plane-wave PAW DFT code. That relaxed the cell's atoms again at its volume, to 0.003 eV/Å, and found its force constants by perturbation theory, at 300 eV and Γ. They were interpolated to 4×4×4 wavevectors, with the long-ranged forces of the Born charges. A mode's diffusivity sums its couplings to the others by the heat flux, and we gave that sum's delta function a Gaussian's standard deviation of 0.36 meV, which is four spacings of the lower half of the modes. The modes have Bose–Einstein statistics, and the structure is frozen at every temperature. Anharmonicity, the long free paths of sound waves, any electrons' heat and a film's interfaces are left out.", "known_error": "It usually reads low, and it failed its check on changes. For about 35 chalcogenide glasses and films at room temperature, it gave a median of about 0.75 of the measured value, and 0.6 to 1.15 for eight in ten. Most bulk selenides read about 0.7, as did Ge₂Sb₂Te₅, the best-measured film, while one laboratory's films and two Te-rich glasses mostly read high. It followed the changes among bulk Ge–Ga–Se glasses, but among like tellurides it did worse than assuming none. Other temperatures are unchecked, and many such glasses soften or crystallise below 600 K.", "at_300_k_w_per_m_k": 0.138, "along_x_y_and_z_at_300_k_w_per_m_k": [0.119, 0.174, 0.12], "by_temperature_w_per_m_k": {"100 K": 0.124, "150 K": 0.132, "200 K": 0.135, "250 K": 0.137, "300 K": 0.138, "400 K": 0.139, "500 K": 0.139, "600 K": 0.139}}, "dielectric_response": {"method": "Perturbation theory in r²SCAN+rVV10 by our DFT code, on one shifted k-point, with the ions' part from the harmonic modes at Γ. One soft mode can dominate that part in a cell.", "known_error": "These weren't checked against measurements, and defect levels in a quenched cell's gap can inflate them. In 99 chalcogenide cells the electronic constant was a median 6% above that of a method in VASP, and the static one 9%.", "electronic_dielectric_constant": 7.18, "static_dielectric_constant": 12.0, "mean_born_charges_e": {"Ge": 2.5, "Sb": 2.46, "Se": -1.41}}, "run_times": ["r²SCAN+rVV10 relaxation, perturbation theory with a field and Allen–Feldman sums in our DFT code (102 atoms): 2,542 s on 16 vCPUs (AMD EPYC)."]}